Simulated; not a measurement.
{"formula": "SrCuSb", "space_group": "P6_3/mmc", "property": "effective masses", "method": {"name": "r²SCAN+rVV10 without spin–orbit coupling or phonons, as the bare bands' conductivity masses, averaged over each edge's carriers at 300 K", "program": "The DFT code and BoltzTraP2 26.3.1", "known_error": "Our tests don't cover masses that fail their checks, or that are from a gap under 0.1 eV."}, "caution": "Some of these results are doubtful; see the notes after them.", "structure": {"cell": {"a": 4.494, "c": 8.807}, "sites": [["Sr", "2a", 0, 0, 0], ["Cu", "2c", "1/3", "2/3", 0.25], ["Sb", "2d", "1/3", "2/3", 0.75]], "relaxed_in": "r²SCAN+rVV10", "starting_structure": "a calculated one from the Materials Project"}, "values": {"electron_mass_mₑ": null, "hole_mass_mₑ": null}, "ground_state": {"method": "r²SCAN+rVV10", "program": "dft", "energy_above_hull_meV_per_atom": 0, "magnetic_order": "none"}, "notes_on_the_results": {"notes": ["Carrier masses, by BoltzTraP2 on the DFT code's bands in r²SCAN+rVV10 without spin–orbit coupling, whose gap is 0.05 eV. They are averaged over the carriers in all of a band edge's valleys at 300 K, with one relaxation time. Below, k is in the reciprocal axes of the conventional cell. The figures in these notes are only a guide, and aren't given as values.", "Electrons, whose edge lies at a point near k = (0.5, 0, 0.28): 0.67 mₑ in the ab plane and 1.27 along c, with a harmonic mean of 0.79. Their density-of-states mass, with all bands and valleys, is 2.76 mₑ. At the edge's own wavevector, the next band lies 0.16 eV higher. Among the states within 0.1 eV of the edge, that vertical distance falls to about 0.03 eV.", "Holes, whose edge lies at Γ: 0.13 mₑ in the ab plane and 0.66 along c, with a harmonic mean of 0.17. Their density-of-states mass, with all bands and valleys, is 0.33 mₑ. Two bands meet at the edge.", "With a gap under 0.1 eV the masses are unsure, since a slight error in the levels could close it, or change a light mass greatly.", "The remaining notes are on the crystal's structure and ground state.", "In r²SCAN+rVV10, a gap as narrow as this crystal's is often half the real one, or less."]}, "run_times": {"this_property": ["r²SCAN+rVV10 single point with band energies, 2 runs (6 atoms, 196 k-points): 8 s (bands at 1 k-point) and 9 s (bands at 36 k-points) on 4 vCPUs (AMD EPYC).", "r²SCAN+rVV10 single point with band energies, 5 runs (6 atoms, 196 k-points): from 6 s (bands at 184 k-points) to 13 s (bands at 320 k-points) on 16 vCPUs, summing to 44 s.", "BoltzTraP2, band interpolation and Boltzmann transport (6 atoms, 6 bands, 672 irreducible k-points): 32 s on 4 vCPUs (Intel Xeon).", "Together these used 15 vCPU-minutes."]}}